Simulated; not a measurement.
{"formula": "Pd3PtAl3Ge", "space_group": "R3", "property": "Bader charges", "method": {"name": "r²SCAN, with Bader's analysis of the density", "program": "our DFT code", "known_error": "In our tests on over 100 crystals, our DFT code's and VASP's mean charges of an element differed by 0.01 e in the median, and by about 0.3 e at most, in perchlorates, where our DFT code's match a calculation with all the electrons."}, "notes": ["A Bader charge is not an oxidation state: in a salt it's usually smaller, and in an alloy it also counts how the atoms share the space.", "Our own script averages the atoms' charges, and gives any maximum of the density on a bond between two like atoms of a non-metal or metalloid to those atoms.", "Electrons between the atoms, as in an electride, count as an atom's unless the density has a maximum there.", "The values leave out spin–orbit coupling."], "values": {"mean_charges_e": {"Pd": -1.25, "Pt": -2.29, "Al": 1.94, "Ge": 0.23}, "mean_basin_volumes_Å3": {"Pd": 19.6, "Pt": 25.0, "Al": 6.2, "Ge": 14.2}}, "structure": {"cell": {"a": 6.936, "c": 8.406}, "sites": [["Pd", "9b", 0.0337, 0.77, 0], ["Pt", "3a", 0, 0, 0.5327], ["Al", "9b", 0.1087, 0.4005, 0.4328], ["Ge", "3a", 0, 0, 0.2269]], "relaxed_in": "r²SCAN", "starting_structure": "a calculated one, made by putting other elements into a structure from the Materials Project or the Crystallography Open Database and relaxing it with the learned potential PET-OMat"}, "ground_state": {"method": "r²SCAN", "program": "our DFT code", "energy_above_hull_meV_per_atom": 38, "magnetic_order": "none"}, "run_times": {"this_property": ["Our DFT code, r²SCAN single point with Bader charges (8 atoms, 686 k-points): 41 s on 4 vCPUs (AMD EPYC)."]}}